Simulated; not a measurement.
{"material": "amorphous SiO₂/largely crystalline HfO₂ with an oxide layer of 75% Mo and 25% Dy", "family": "dipole layers between amorphous silica and largely crystalline hafnia", "design": {"dopant": "Mo", "codopant": "Dy", "share": 25}, "added_cations_1e14_per_cm2": {"Dy": 1.81, "Mo": 5.44}, "method": "Learned potentials made this structure. NEP89 quenched the two films, and PET-MAD relaxed them, and then, with every mass set to 25 u, melted the middle of the stack at 5000 K, held it at 3200 K for 4.5 ps, cooled it to 1400 K in 9 ps and then to 100 K, and relaxed it. r²SCAN in our DFT code at 500 eV (PAW, Γ point, dipole correction) then relaxed it for up to 12 steps, towards 0.12 eV/Å. Atoms tagged 0 stayed where the potentials put them, and those tagged 2 moved as one body. The undoped stacks' and crystalline oxides' values were calculated beforehand in our DFT code, with the same PAW files. A threshold shift is the vacuum step of a blank, which is the same stack with a layer of HfO₂, less this stack's. The learned potential is poor for open 4f shells, so it melted Y in place of Dy, and only the DFT relaxation tells the two apart. There Dy is trivalent, with its 4f electrons held in the core, so their levels are left out of the gap.", "check_against_measurements": "This method missed its check: for six elements, differences between mean shifts were 0.32 V off, where 0.25 was allowed and predicting no change gives 0.44. That supports a large change's direction, and not its size. The other quantities are unchecked. Measured with Dy alone, in other stacks: about −0.25 V from a 1 nm cap, of which an unknown share reached the interface (Van Elshocht et al., Journal of Vacuum Science and Technology B 27, 209, 2009). No measured shift was compared for Mo.", "limits": "There is no silicon channel, gate metal or fixed charge, and the layer was put at the interface by hand. The potentials have no explicit long-range electrostatics. PET-MAD's energies favour large dipoles more than r²SCAN's do, so it probably exaggerates differences between layers. The slab's free faces can set its gap. The melt's height is fixed by an assumed volume for each oxide, which the added thickness mostly repeats.", "note": "This is one small glass. Its step scatters from glass to glass by 0.6 to 1.2 V, depending on the layer, so only the mean of many is a prediction. A state's shares are as our DFT code divides it among the atoms, and another division would give other shares.", "caution": "Some of these results are doubtful; see the notes after them.", "zero_of_the_shifts": "The blank only adds HfO₂ to HfO₂, which should shift nothing, yet its vacuum step lies 0.26 ± 0.05 V from that of the stack with no layer, for an unknown cause. So the zero of these shifts is unsure by about that much, and those from the blank were mostly more negative than the measured ones. This layer's mean shift is negative from the blank and positive from the stack with no layer, so the calculation doesn't show which way it moves a threshold.", "threshold_shift_of_all_cells_V": {"mean": -0.153, "standard_error": 0.077, "cells": 123, "mean_from_the_stack_with_no_layer": 0.105}, "r2SCAN": {"vacuum_step_hafnia_less_silica_eV": -0.658, "slab_gap_eV": 2.059, "highest_filled_state_shares": {"Si": 0.0, "O": 0.94, "Hf": 0.05, "Mo": 0.0, "Dy": 0.0}, "lowest_empty_state_shares": {"Si": 0.0, "O": 0.39, "Hf": 0.02, "Mo": 0.58, "Dy": 0.01}, "threshold_shift_V": -0.882, "largest_force_left_eV_per_angstrom": 0.108, "dopants": {"Dy": {"effective_coordination_number": 5.23, "oxygen_bond_angstrom": 2.277, "share_of_its_oxygens_on_Si": 0.15, "share_of_its_oxygens_on_Hf": 0.46}, "Mo": {"effective_coordination_number": 4.11, "oxygen_bond_angstrom": 1.798, "share_of_its_oxygens_on_Si": 0.16, "share_of_its_oxygens_on_Hf": 0.4}}, "Si_O_Si_bridges": 46, "oxygens_on_one_Si": 4, "O_O_bonds": 0}, "structure_from_the_learned_potentials": {"cell_angstrom": [10.5, 10.5, 31.0], "elements": "Si O Si O O O O Si Si Si O Si Si O O O O O Si O O O Si Si O O Si O O Si Si O Si O O O O O Si O O Si O O O O O Si Si O O O O Si Si O O O O O O Si Si O O O O Si O Si O O O Hf Hf O Hf Hf O Hf Hf O O O O O O O O O Hf Hf Hf O O O O O O O Hf Hf Hf Hf O O O O Hf O O O Hf O O Hf O O O O O Hf O O O O O Hf O O O O Hf O Hf Hf Hf Hf O O O O O Hf O O O O O Mo O Mo Mo O Dy Mo O O O O O O O O O Mo O O O O O Mo Dy", "tags": "11111001000011011001110101010110000100111000010100101100000111001011101122211121121121111122211112121112121211111212221211212212111211111211122111111111111111111111111111111", "positions_angstrom": [[6.796, 6.884, 9.934], [7.556, 0.3, 14.224], [1.586, 4.678, 10.755], [1.7, 3.399, 11.718], [7.296, 0.271, 10.109], [4.228, 0.771, 6.187], [3.615, 0.023, 8.541], [9.678, 5.872, 10.104], [8.544, 1.323, 6.302], [1.654, 8.799, 6.807], [7.317, 7.693, 6.284], [6.32, 3.353, 6.339], [8.252, 3.395, 11.19], [6.987, 3.241, 10.236], [10.498, 6.438, 8.728], [5.324, 6.216, 10.174], [8.31, 6.67, 10.637], [3.289, 8.769, 6.638], [4.272, 9.977, 7.156], [6.352, 8.417, 9.949], [0.838, 1.058, 12.249], [7.7, 4.026, 12.639], [1.027, 1.058, 6.018], [5.707, 2.855, 9.365], [3.034, 5.487, 8.204], [5.0, 1.674, 10.179], [7.544, 6.204, 6.926], [4.089, 7.032, 13.126], [8.376, 9.32, 8.167], [4.906, 1.274, 11.74], [6.426, 3.348, 13.543], [3.107, 3.1, 7.313], [0.102, 6.146, 7.148], [7.594, 2.522, 5.754], [7.888, 10.376, 5.887], [8.984, 2.03, 11.635], [9.104, 5.886, 6.619], [1.35, 9.315, 8.348], [2.036, 1.824, 11.546], [9.838, 0.155, 10.08], [0.424, 5.772, 11.165], [2.081, 4.222, 7.848], [1.308, 1.248, 7.623], [0.946, 4.78, 6.841], [2.177, 1.953, 5.24], [2.427, 7.867, 16.518], [8.712, 1.345, 7.947], [6.545, 9.607, 10.99], [7.343, 9.203, 6.887], [6.665, 4.953, 6.346], [5.962, 2.04, 12.713], [1.139, 9.95, 5.76], [5.221, 10.195, 11.678], [4.011, 5.43, 9.583], [8.544, 0.18, 9.071], [5.803, 9.532, 7.278], [6.145, 2.661, 7.817], [0.892, 7.412, 6.498], [7.179, 6.339, 8.505], [9.197, 4.308, 10.235], [1.37, 3.947, 9.292], [9.915, 0.697, 11.634], [2.012, 0.276, 8.735], [4.918, 3.121, 5.502], [2.952, 5.536, 10.793], [10.025, 1.533, 5.658], [1.999, 1.142, 10.077], [8.247, 9.573, 13.414], [4.583, 3.963, 9.41], [3.613, 2.255, 6.013], [3.601, 5.647, 17.831], [9.579, 10.012, 12.674], [1.898, 9.594, 23.911], [8.904, 7.923, 25.042], [0.165, 5.486, 23.433], [10.122, 3.784, 19.326], [8.933, 2.541, 22.861], [4.553, 0.403, 17.549], [8.914, 4.496, 23.939], [4.256, 7.485, 17.564], [5.495, 7.627, 21.258], [7.155, 6.678, 25.169], [8.782, 1.841, 20.847], [5.493, 10.397, 19.394], [5.402, 1.53, 24.616], [3.244, 1.431, 18.903], [0.328, 1.084, 14.94], [5.17, 7.028, 19.368], [2.784, 0.232, 16.619], [0.048, 8.618, 17.276], [3.645, 0.195, 24.448], [7.146, 0.194, 24.46], [5.402, 7.931, 25.035], [5.073, 6.604, 15.805], [3.666, 3.582, 22.372], [5.64, 4.184, 19.92], [3.928, 8.948, 21.428], [3.657, 9.117, 25.752], [0.12, 8.791, 21.681], [8.905, 1.526, 24.632], [1.368, 2.575, 18.995], [1.722, 9.772, 17.905], [3.796, 0.402, 20.583], [3.665, 5.489, 23.432], [3.725, 6.238, 21.488], [1.904, 1.53, 24.614], [7.242, 6.306, 21.473], [1.893, 7.024, 23.235], [7.154, 0.438, 20.534], [3.539, 1.018, 22.6], [7.237, 0.973, 22.631], [6.991, 8.951, 21.395], [1.914, 2.601, 22.815], [5.415, 4.503, 23.929], [7.25, 1.868, 18.699], [0.144, 0.192, 24.459], [5.395, 7.023, 23.229], [3.654, 6.676, 25.172], [3.515, 9.174, 18.51], [0.15, 9.112, 25.76], [6.226, 0.726, 16.251], [0.529, 5.567, 19.553], [7.144, 9.116, 25.76], [1.852, 9.834, 20.261], [1.914, 4.5, 23.93], [0.155, 6.672, 25.178], [7.207, 3.589, 22.286], [7.17, 5.487, 23.431], [0.149, 3.556, 22.464], [7.814, 9.032, 17.399], [1.623, 1.841, 20.897], [5.404, 9.596, 23.9], [4.049, 5.184, 19.685], [9.144, 7.032, 19.312], [0.044, 0.229, 20.724], [8.832, 7.853, 21.284], [5.41, 2.594, 22.817], [1.901, 7.926, 25.04], [5.136, 2.585, 17.22], [8.731, 1.928, 16.543], [0.035, 0.984, 22.645], [8.908, 7.02, 23.234], [8.898, 9.59, 23.914], [2.05, 8.039, 21.34], [7.39, 8.962, 12.19], [2.506, 5.285, 15.223], [3.428, 1.541, 12.293], [5.108, 4.335, 13.544], [9.936, 3.843, 14.755], [6.891, 2.664, 17.041], [1.848, 7.123, 19.654], [1.47, 6.387, 15.987], [5.145, 6.14, 14.082], [10.436, 6.101, 21.425], [8.748, 5.652, 14.494], [6.638, 9.572, 15.474], [6.836, 6.43, 13.634], [5.491, 9.13, 14.338], [8.873, 9.745, 20.112], [5.405, 9.048, 16.858], [2.151, 4.33, 19.757], [7.398, 4.227, 17.628], [5.439, 1.633, 21.054], [0.448, 0.733, 18.7], [0.576, 5.791, 17.45], [9.005, 7.808, 17.622], [8.518, 6.524, 16.541], [0.181, 6.716, 14.8], [6.978, 3.34, 15.062], [8.185, 8.526, 14.69], [1.093, 2.864, 16.983], [10.291, 2.424, 15.803], [7.739, 3.738, 19.9]]}, "structure_after_r2SCAN": {"cell_angstrom": [10.5, 10.5, 31.0], "elements": "Si O Si O O O O Si Si Si O Si Si O O O O O Si O O O Si Si O O Si O O Si Si O Si O O O O O Si O O Si O O O O O Si Si O O O O Si Si O O O O O O Si Si O O O O Si O Si O O O Hf Hf O Hf Hf O Hf Hf O O O O O O O O O Hf Hf Hf O O O O O O O Hf Hf Hf Hf O O O O Hf O O O Hf O O Hf O O O O O Hf O O O O O Hf O O O O Hf O Hf Hf Hf Hf O O O O O Hf O O O O O Mo O Mo Mo O Dy Mo O O O O O O O O O Mo O O O O O Mo Dy", "tags": "11111001000011011001110101010110000100111000010100101100000111001011101122211121121121111122211112121112121211111212221211212212111211111211122111111111111111111111111111111", "positions_angstrom": [[6.777, 6.889, 9.929], [7.369, 0.206, 14.198], [1.56, 4.665, 10.758], [1.652, 3.384, 11.717], [7.266, 0.28, 10.072], [4.228, 0.771, 6.187], [3.615, 0.023, 8.541], [9.659, 5.87, 10.09], [8.544, 1.323, 6.302], [1.654, 8.799, 6.807], [7.317, 7.693, 6.284], [6.32, 3.353, 6.339], [8.202, 3.399, 11.176], [6.98, 3.177, 10.192], [10.498, 6.438, 8.728], [5.303, 6.226, 10.164], [8.3, 6.681, 10.646], [3.289, 8.769, 6.638], [4.272, 9.977, 7.156], [6.329, 8.42, 9.893], [0.819, 1.018, 12.237], [7.57, 4.077, 12.563], [1.027, 1.058, 6.018], [5.679, 2.833, 9.352], [3.034, 5.487, 8.204], [4.942, 1.642, 10.114], [7.544, 6.204, 6.926], [3.789, 7.045, 13.048], [8.376, 9.32, 8.167], [4.853, 1.25, 11.677], [6.245, 3.416, 13.413], [3.107, 3.1, 7.313], [0.102, 6.146, 7.148], [7.594, 2.522, 5.754], [7.888, 10.376, 5.887], [8.968, 2.068, 11.656], [9.104, 5.886, 6.619], [1.35, 9.315, 8.348], [1.996, 1.809, 11.542], [9.808, 0.166, 10.102], [0.385, 5.753, 11.17], [2.081, 4.222, 7.848], [1.308, 1.248, 7.623], [0.946, 4.78, 6.841], [2.177, 1.953, 5.24], [2.107, 7.922, 16.29], [8.712, 1.345, 7.947], [6.52, 9.609, 10.94], [7.343, 9.203, 6.887], [6.665, 4.953, 6.346], [5.898, 2.069, 12.597], [1.139, 9.95, 5.76], [5.196, 10.178, 11.642], [3.996, 5.425, 9.588], [8.544, 0.18, 9.071], [5.803, 9.532, 7.278], [6.145, 2.661, 7.817], [0.892, 7.412, 6.498], [7.179, 6.339, 8.505], [9.142, 4.321, 10.215], [1.354, 3.952, 9.285], [9.871, 0.713, 11.66], [2.012, 0.276, 8.735], [4.918, 3.121, 5.502], [2.926, 5.516, 10.788], [10.025, 1.533, 5.658], [1.976, 1.154, 10.062], [8.168, 9.544, 13.392], [4.58, 3.962, 9.43], [3.613, 2.255, 6.013], [2.913, 5.776, 17.53], [9.498, 10.047, 12.695], [1.324, 9.419, 23.687], [8.33, 7.748, 24.818], [-0.409, 5.311, 23.209], [9.588, 3.666, 19.074], [8.358, 2.374, 22.642], [4.143, 0.449, 17.285], [8.339, 4.322, 23.715], [3.891, 7.52, 17.344], [5.0, 7.443, 21.051], [6.58, 6.503, 24.945], [8.208, 1.746, 20.634], [5.061, 10.346, 19.111], [4.828, 1.356, 24.392], [2.682, 1.264, 18.673], [-0.25, 1.325, 14.666], [4.662, 6.924, 19.128], [2.392, 0.212, 16.334], [-0.378, 8.564, 17.113], [3.071, 0.02, 24.224], [6.572, 0.02, 24.236], [4.827, 7.756, 24.811], [4.828, 6.515, 15.694], [3.076, 3.408, 22.176], [4.936, 4.094, 19.684], [3.464, 8.79, 21.193], [3.082, 8.942, 25.528], [-0.41, 8.624, 21.449], [8.33, 1.352, 24.408], [0.783, 2.467, 18.784], [1.336, 9.776, 17.632], [3.328, 0.209, 20.3], [3.09, 5.315, 23.208], [3.196, 6.082, 21.268], [1.329, 1.356, 24.39], [6.7, 6.081, 21.209], [1.319, 6.849, 23.011], [6.665, 0.322, 20.328], [2.974, 0.835, 22.356], [6.685, 0.797, 22.414], [6.473, 8.771, 21.17], [1.333, 2.425, 22.599], [4.841, 4.328, 23.704], [6.731, 1.869, 18.501], [-0.431, 0.018, 24.235], [4.821, 6.848, 23.005], [3.08, 6.501, 24.948], [3.074, 9.15, 18.346], [-0.424, 8.938, 25.536], [5.96, 0.681, 16.113], [-0.038, 5.437, 19.338], [6.57, 8.941, 25.536], [1.362, 9.719, 20.103], [1.34, 4.326, 23.706], [-0.419, 6.497, 24.954], [6.608, 3.428, 22.083], [6.595, 5.312, 23.207], [-0.428, 3.394, 22.266], [7.349, 8.693, 17.093], [0.982, 1.753, 20.672], [4.829, 9.421, 23.676], [3.406, 5.173, 19.397], [8.646, 6.881, 19.032], [-0.462, 0.08, 20.488], [8.324, 7.696, 21.066], [4.805, 2.419, 22.606], [1.326, 7.751, 24.816], [4.663, 2.538, 16.948], [8.379, 2.193, 16.503], [-0.535, 0.808, 22.419], [8.333, 6.845, 23.01], [8.324, 9.415, 23.69], [1.56, 7.93, 21.17], [7.381, 8.948, 12.112], [2.173, 5.174, 15.077], [3.392, 1.513, 12.265], [4.949, 4.421, 13.331], [9.582, 4.119, 14.603], [6.44, 2.718, 16.883], [1.35, 6.942, 19.549], [1.266, 6.316, 15.933], [4.95, 6.216, 13.931], [9.79, 5.921, 21.195], [8.673, 6.021, 14.042], [6.456, 9.517, 15.446], [6.608, 6.522, 13.391], [5.514, 8.83, 14.226], [8.348, 9.617, 19.9], [4.928, 9.116, 16.586], [1.611, 4.216, 19.478], [6.768, 4.29, 17.554], [4.906, 1.493, 20.833], [-0.056, 0.608, 18.459], [0.064, 5.867, 17.288], [8.688, 7.552, 17.318], [8.238, 6.304, 16.185], [0.099, 6.821, 14.689], [6.6, 3.275, 14.961], [8.188, 8.439, 14.581], [0.726, 2.903, 16.768], [9.858, 2.66, 15.616], [7.05, 3.728, 19.788]]}, "notes_on_the_results": {"known_limit": "Where our DFT code holds a lanthanide's 4f shell in the core, it uses pslibrary's PAW files with an added f projector. That projector was set by agreement with VASP, so a repeat in VASP isn't wholly independent. "}, "run_times": ["melt and quench of 2 cells with the learned potential PET-MAD, 64 runs (173 atoms): 3,286 to 8,444 s each on 4 vCPUs (AMD EPYC, Intel Xeon).", "r²SCAN relaxation in our DFT code, 126 runs (173 atoms): 131 to 970 s each on 16 vCPUs (AMD EPYC, Intel Xeon).", "HSE06 single point in our DFT code, 4 runs (173 atoms): 811 to 1,374 s each on 16 vCPUs (AMD EPYC, Intel Xeon)."]}